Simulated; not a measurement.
{"formula": "Mg3MoN4", "space_group": "C2/m", "property": "band gap", "method": {"name": "HSE06, without phonons or spin–orbit coupling, but for the values that name the coupling", "program": "dft", "known_error": "In our tests on 150 semiconductors to which it gave 1 to 4 eV, HSE06 missed the measured gap by 0.3 eV on average, and was up to about 1 eV too narrow in ionic ones."}, "notes": ["HSE06's band edges were sought on its k-mesh, at points where the ground state's bands lie at or near their edges, and where its own levels pointed to a narrower gap. So a place that symmetry doesn't fix is usually taken from those bands, and is only rough.", "Coordinates of k are in the reciprocal axes of the conventional cell."], "caution": "The crystal's structure or ground state is in some doubt; see the notes after the results.", "structure": {"cell": {"a": 9.08, "b": 7.12, "c": 6.028, "beta": 90.48}, "sites": [["Mg", "4i", 0.1138, 0, 0.3238], ["Mg", "8j", 0.1175, 0.2678, 0.8317], ["Mo", "4i", 0.3316, 0, 0.6696], ["N", "4i", 0.1247, 0, 0.682], ["N", "4i", 0.3568, 0, 0.3663], ["N", "8j", 0.1234, 0.2755, 0.18]], "relaxed_in": "r²SCAN", "starting_structure": "a calculated one from the Materials Project"}, "values": {"band_gap_eV": 2.71, "gap_type": "indirect", "valence_top_at": "Γ", "conduction_bottom_at": "zone-boundary point k = (1, 0, 0)", "least_direct_gap_eV": 3.22, "least_direct_gap_at": "near k = (0.06, 0, 0.14)", "band_gap_with_spin_orbit_eV": 2.71}, "ground_state": {"method": "r²SCAN", "program": "dft", "energy_above_hull_meV_per_atom": 30, "band_gap_eV": 2.04, "magnetic_order": "none"}, "notes_on_the_results": {"notes": ["Spin–orbit coupling doesn't change the gap in r²SCAN on this structure, and so is taken not to change HSE06's.", "The remaining notes are on the crystal's structure and ground state.", "The crystal lies 30 meV per atom above another structure of this formula, one from the Materials Project in space group Pmn2_1."]}, "run_times": {"this_property": ["HSE06 single point with band energies (16 atoms, 48 k-points, bands at 4 k-points): 20 s on 16 vCPUs (AMD EPYC).", "r²SCAN+SOC single point with band energies (16 atoms, 48 k-points, with a search for the band edges over many further k-points): 10 s on 16 vCPUs (AMD EPYC).", "Together these used 8.0 vCPU-minutes.", "Of these, the runs added for a study of the band edges with spin–orbit coupling (methods run: r²SCAN+SOC) used 2.7 vCPU-minutes.", "A calculation may also rest on runs that weren't added for it."]}}